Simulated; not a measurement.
{"formula": "Zr2Fe", "space_group": "I4/mcm", "property": "magnetocrystalline anisotropy and orbital moments", "method": {"name": "r²SCAN with spin–orbit coupling, in the projected form, by second variation, summed by tetrahedra", "program": "dft", "known_error": "On 20 ferromagnetic metals in our tests, given their measured structures and orders, it had the measured easy direction for 16 and the anisotropy constant within a factor of two for 10, but another order can reverse its sign. r²SCAN has no unique form for spins that can tilt. On 60 random magnets with small cells, in the DFT code but with smearing, older PAW data and coarser k-meshes, the spin–orbit part in its multicollinear form, which we trust less, differed from the projected form's by a median of 21%, and had the other sign for 6. In the projected form, second variation came within 10% of self-consistent runs for 56 of the 58 of those that had both."}, "notes": ["The anisotropy is for 0 K, and includes the dipolar energy. We haven't tested the orbital moments against measurements.", "The remaining notes are on the crystal's structure and ground state.", "r²SCAN puts the magnetic metals Cr, Fe and Co too low in energy beside many of their compounds, so one that has been made can seem unstable, most of all where that element is among its competing phases.", "r²SCAN can give a metal moments that are too large, or that the real one lacks, and can choose the wrong order."], "caution": "The crystal's structure or ground state is in some doubt; see the notes after the results.", "structure": {"cell": {"a": 6.626, "c": 5.196}, "sites": [["Zr", "8h", 0.1642, 0.6642, 0], ["Fe", "4a", 0, 0, 0.25]], "relaxed_in": "r²SCAN", "starting_structure": "a measured one from the Crystallography Open Database"}, "values": {"anisotropy_constant_MJ_per_m3": -1.14, "anisotropy_energy_meV_per_magnetic_atom": -0.4, "easy_plane_at_right_angles_to": "c", "direction_is_clear_of_the_k_point_error": true, "field_that_turns_it_out_of_the_plane_T": 8.6, "spin_magnetisation_T": 0.33, "orbital_moments_μB": {"spins along c": {"Zr": -0.007, "Fe": 0.042}, "spins along a": {"Zr": -0.004, "Fe": 0.042}}}, "ground_state": {"method": "r²SCAN", "program": "dft", "energy_above_hull_meV_per_atom": 112, "magnetic_order": "ferromagnetic"}, "notes_on_the_results": {"notes": ["Spin–orbit coupling is added to the collinear state by second variation. In r²SCAN the spin moments within atomic spheres are Zr −0.17, Fe 2.28 μB.", "The spins lie in the plane at right angles to c. Along c they cost 0.40 meV per magnetic atom more, so K = −1.14 MJ/m³, to within about 0.01 from the k-points and how they are summed.", "In meV per magnetic atom, the energy along a less that along c is made of −0.45 from spin–orbit coupling in second variation with smearing, +0.01 from removing the smearing and +0.04 from the dipolar fields between the atoms (without a sample's shape). Half the change in each element's spin–orbit energy is Zr −0.27, Fe −0.18. That splits what two elements cause together equally between them, and would add up to the first part if second order were exact.", "Orbital moments are means over a site's atoms, projected on orthogonalised (Löwdin) atomic orbitals, in second variation, and positive where parallel to the atom's spin.", "As a magnet it has no easy axis, and so no magnetic hardness.", "The dipolar part is summed over the spin density of the run without spin–orbit coupling. It leaves out each atom's field on itself, taking an atom to be all the points that lie nearest to it.", "In its projected form, r²SCAN sees the spin density only along the direction that is being tested, so a tilt of the spins away from that direction has no exchange field.", "The finest k-mesh has 2,744 points. The directions' energies are summed on it by tetrahedra, which have no smearing but converge more slowly with the k-mesh. The density, the spin and orbital moments and the elements' shares have a Gaussian smearing of 0.1 eV. The PAW data and the cutoff, of 561 eV, are the defaults of the DFT code.", "The remaining notes are on the crystal's structure and ground state.", "Its cell's c ends 7% shorter than in the measured structure from which it began, which is beyond the usual error."]}, "run_times": {"this_property": ["r²SCAN single point (6 atoms, 7×7×7 k-mesh, spin-polarised): 67 s on 4 vCPUs (Intel Xeon).", "NumPy and SciPy, dipolar sum over the spin density: 19 s on 4 vCPUs (Intel Xeon).", "r²SCAN single point with force-theorem magnetic anisotropy, continued from the converged state (6 atoms, 7×7×7 k-mesh, 14×14×14 k-mesh for the non-self-consistent bands, spin-polarised): 2.9 min on 4 vCPUs (Intel Xeon).", "Together these used 17 vCPU-minutes."]}}